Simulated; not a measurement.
{"formula": "Bi12SnO20", "space_group": "I23", "property": "orbital make-up of the electronic states", "method": {"name": "r²SCAN, with Löwdin's projections of the states", "program": "our DFT code", "known_error": "In our tests on 61 crystals, our DFT code and VASP agreed within 0.05 eV on a centre and 1 point on a share nine times in ten, but another choice of orbitals often changes a share by 10 to 60% of itself, and typically moves a centre by 0.1 eV, or by 0.3 for an early metal's d and 0.7 for a metal's p."}, "notes": ["Our DFT code projects the states on free atoms' orbitals, made orthogonal by Löwdin's method, and our own script averages over energy, so counts and shares are approximate.", "A shell's centre is the mean energy of the middle 80% of its filled states, over all its element's atoms, and its marks are the means around their 10% and 90% points. Its count includes its share of the bonds, so a formally empty shell has one too.", "What a shell has below the lowest energy that is counted, as in the 2s bands of N, O and F, is left out, so its count can be short.", "Energies are from the valence-band top, and states are counted down to −12 eV, or −17 for Bi 6s and Sn 5s. A shell may have gaps between its marks, so its centre is a mean and needn't be a level. Weight in a distant band can pull a mark far out, and the centre too.", "The shares of the highest filled and the lowest empty state are means over any states that are degenerate with them. Those within 0.3 eV can differ, since a flatter band nearby can outweigh that state.", "The rest of the states lies in shells that aren't named, such as most elements' outer s, or in no orbital, as between the atoms.", "These states are calculated without spin–orbit coupling, which would split Bi 6p and Sn 5p.", "The remaining notes are on the crystal's structure and ground state.", "With spin–orbit coupling a gap in r²SCAN is usually too narrow, so it needn't be nearer the real one than the gap without."], "caution": "The crystal's structure or ground state is in some doubt; see the notes after the results.", "structure": {"cell": {"a": 10.26}, "sites": [["Bi", "24f", 0.0153, 0.1767, 0.3198], ["Sn", "2a", 0, 0, 0], ["O", "8c", 0.1888, 0.1888, 0.1888], ["O", "8c", 0.3894, 0.3894, 0.3894], ["O", "24f", 0.0119, 0.3661, 0.7455]], "relaxed_in": "r²SCAN", "starting_structure": "a calculated one from the Materials Cloud three-dimensional crystals database, as copied in the data set Massive Atomic Diversity"}, "values": {"filled_shells": {"Bi 6s": {"electrons_per_atom": 1.7, "centre_eV": -8.1, "lower_mark_eV": -10.0, "upper_mark_eV": -0.9}, "Bi 6p": {"electrons_per_atom": 1.4, "centre_eV": -3.33, "lower_mark_eV": -5.0, "upper_mark_eV": -1.1}, "Sn 5s": {"electrons_per_atom": 0.7, "centre_eV": -5.92, "lower_mark_eV": -6.1, "upper_mark_eV": -5.7}, "Sn 5p": {"electrons_per_atom": 1.0, "centre_eV": -3.45, "lower_mark_eV": -5.1, "upper_mark_eV": -1.4}, "O 2p": {"electrons_per_atom": 5.0, "centre_eV": -2.32, "lower_mark_eV": -5.4, "upper_mark_eV": -0.6}}, "shares_within_0.3_eV_of_the_valence_band_top_percent": {"O 2p": 76, "Bi 6s": 15, "Bi 6p": 7, "the rest": 2}, "shares_within_0.3_eV_of_the_conduction_band_bottom_percent": {"Bi 6p": 66, "O 2p": 12, "Bi 6s": 5, "the rest": 16}, "shares_of_the_highest_filled_state_percent": {"O 2p": 77, "Bi 6s": 16, "Bi 6p": 6, "the rest": 2}, "shares_of_the_lowest_empty_state_percent": {"Bi 6p": 67, "O 2p": 9, "Bi 6s": 8, "the rest": 16}}, "ground_state": {"method": "r²SCAN", "program": "our DFT code", "energy_above_hull_meV_per_atom": 16, "magnetic_order": "none"}, "notes_on_the_results": {"notes": ["The remaining notes are on the crystal's structure and ground state.", "The ground state's band edges weren't searched for again with spin–orbit coupling, so its gap with that may be too wide.", "Without spin–orbit coupling, a wide gap in r²SCAN of an oxide of Bi is typically within about 10% of the measured edge of absorption."]}, "run_times": {"this_property": ["Our DFT code, r²SCAN single point with density of states (33 atoms, 4×4×4 k-mesh, 8×8×8 k-mesh for the density of states): 71 s on 16 vCPUs (AMD EPYC)."]}}